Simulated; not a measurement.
{"formula": "Mn15O28", "space_group": "P-1", "property": "effective masses", "method": {"name": "r²SCAN+U without spin–orbit coupling or phonons, as the bare bands' conductivity masses, averaged over each edge's carriers at 300 K", "program": "The DFT code and BoltzTraP2 26.3.1"}, "notes": ["A carrier's mass is the harmonic mean over directions.", "The distance to the next band is the least at one k-point, among the states within 0.1 eV of the edge.", "A density-of-states mass is that of one band with both spins which would hold as many carriers.", "The moments are held in their order, which a real crystal may have lost at 300 K. Another order, even of nearly the same energy, can halve or double a heavy mass.", "Values are capped at 50 mₑ. A heavier mass is only rough, and the interpolation's noise can make it far too light.", "The calculated cell is nearly 14 copies of a smaller one. That folds the bands, so the next band can be the same one, brought from another wavevector.", "These masses can depend strongly on the U, and with the same U two codes differed by a quarter in one of our tests. Real carriers in such a crystal may hop as small polarons, which are left out.", "The remaining notes are on the crystal's structure and ground state.", "In our tests on oxides, the gap in r²SCAN with a U missed measured ones by 0.5 eV on average, and was about as often too wide as too narrow.", "r²SCAN+U can choose the wrong magnetic order, or give one to a crystal that really has none."], "caution": "Some of these results are doubtful; see the notes after them.", "structure": {"cell": {"a": 7.769, "b": 8.211, "c": 8.754, "alpha": 103.44, "beta": 105.72, "gamma": 104.28}, "sites": [["Mn", "1a", 0, 0, 0], ["Mn", "1c", 0, 0.5, 0], ["Mn", "1f", 0.5, 0, 0.5], ["Mn", "2i", 0.0739, 0.7193, 0.7891], ["Mn", "2i", 0.1433, 0.4295, 0.5671], ["Mn", "2i", 0.2157, 0.1443, 0.351], ["Mn", "2i", 0.2986, 0.8636, 0.1464], ["Mn", "2i", 0.3661, 0.5775, 0.9309], ["Mn", "2i", 0.424, 0.286, 0.7088], ["O", "2i", 0.0365, 0.7484, 1.0048], ["O", "2i", 0.0451, 0.9401, 0.7931], ["O", "2i", 0.0956, 0.4933, 0.8123], ["O", "2i", 0.114, 0.6579, 0.5877], ["O", "2i", 0.1727, 0.2007, 0.5584], ["O", "2i", 0.1857, 0.3597, 0.3338], ["O", "2i", 0.246, 0.9157, 0.3498], ["O", "2i", 0.2619, 0.0792, 0.1443], ["O", "2i", 0.3131, 0.6287, 0.1385], ["O", "2i", 0.339, 0.8025, 0.9365], ["O", "2i", 0.3814, 0.345, 0.9216], ["O", "2i", 0.3998, 0.515, 0.723], ["O", "2i", 0.4488, 0.0579, 0.7053], ["O", "2i", 0.4739, 0.2278, 0.5037]], "relaxed_in": "r²SCAN+U (U = 1.7 eV on Mn)", "starting_structure": "a guess, made by putting other elements into another crystal's structure, and relaxing or resizing it with learned potentials"}, "values": {"electron_mass_mₑ": 2.4, "electron_masses_by_direction_mₑ": {"at 2° from b": 1.0, "at 9° from the normal to the ab plane": 7.3, "at 11° from the normal to the bc plane": 10}, "electron_density_of_states_mass_mₑ": 2.9, "effective_density_of_conduction_states_at_300_K_per_cm3": 1.2e+20, "distance_to_the_next_conduction_band_of_its_spin_eV": 0.12, "distance_to_the_conduction_bottom_of_the_other_spin_eV": 0.84, "hole_mass_mₑ": 10, "hole_masses_by_direction_mₑ": {"at 9° from [10−1]": 5.0, "at 2° from b": 12, "at 24° from the normal to the bc plane": "over 50"}, "hole_density_of_states_mass_mₑ": 6.4, "effective_density_of_valence_states_at_300_K_per_cm3": 4e+20, "distance_to_the_next_valence_band_of_its_spin_eV": 0.03, "distance_to_the_valence_top_of_the_other_spin_eV": 1.56}, "ground_state": {"method": "r²SCAN+U", "program": "dft", "energy_above_hull_meV_per_atom": 65, "magnetic_order": "ferromagnetic"}, "notes_on_the_results": {"notes": ["Holes: 5.05 mₑ at 9° from [10−1], 12.3 at 2° from b and 56 at 24° from the normal to the bc plane, with a harmonic mean of 10.1. Their density-of-states mass, that of one band with both spins which would hold as many carriers as all their valleys do, is 6.38 mₑ. At the edge's own wavevector, the next band of its spin lies 0.34 eV lower. Among the states within 0.1 eV of the edge, that vertical distance falls to about 0.03 eV. The other spin's edge lies about 1.56 eV lower.", "The gap of these bands, 0.83 eV, is well under HSE06's, 2.01, but HSE06 can overstate the gaps of such compounds, so either may be the nearer."], "on_the_method": {"known_error": "We have no test on magnets or on bands as narrow as its holes', whose masses depend strongly on the functional and the U, and whose real carriers often hop as small polarons."}}, "run_times": {"this_property": ["r²SCAN+U single point with band energies, 10 runs (43 atoms, 96 k-points, spin-polarised): from 39 s (bands at 2 k-points) to 5.9 min (bands at 160 k-points) on 16 vCPUs, summing to 28 min.", "BoltzTraP2, band interpolation and Boltzmann transport (43 atoms, 9 bands, 573 irreducible k-points): 9 s on 4 vCPUs (AMD EPYC).", "Together these used 7.4 vCPU-hours."]}}